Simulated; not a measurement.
{"formula": "Dy3Ga5O12", "space_group": "Ia-3d", "property": "relaxed structure and ground state", "method": {"name": "r²SCAN+D4", "program": "our DFT code", "in_general": "The crystal is relaxed with density functional theory in our DFT code, a plane-wave PAW code, using r²SCAN+D4, with spin. That is r²SCAN, a meta-GGA functional, with the D4 correction for dispersion forces. DFT starts from a learned potential's guess (PET-MAD or PET-OMat) where that lies near the starting structure, and from the starting structure too where the guess goes far. A few collinear magnetic orders are tried wherever a moment survives, and the relaxation keeps the starting symmetry unless such an order lowers it. All this is at 0 K, for perfectly ordered crystals, without zero-point energy, spin–orbit coupling or a Hubbard U. D4 adds an attraction between pairs of atoms, whose strength goes by their elements, their numbers of neighbours and their estimated charges, and a term for triples. For many elements the pairs' strength can change abruptly with the number of neighbours, which put steps of up to 40 meV per atom in the energies of their measured crystals as we scaled the cells. Such steps turned up with Be, Na, Mg, K, Ca, Cr, Mn, Fe, Co, Ni, Rb, Sr, Tc, Ru, Pd, In, Sn, Cs, Ba, Eu, Re, Os, Tl and Pb, though seldom with some of them. Smaller ones, of up to about 7 meV per atom, also turned up with some of the other elements, most often Mo and W.", "caveats": ["Holding 4f in the core leaves false steps in formation energy. Beyond La's own error against measurement, our sesquioxides in plain r²SCAN are bound too weakly by 0.4 eV for each Pr, 0.25 for Nd and 0.1 for Sm, and too strongly by up to 0.1 for Tb to Er and 0.2 for Tm.", "The steps are smaller in alloys. The energy above competing phases mostly cancels these steps. A frozen 4f shell overstates the lanthanides' contraction. In our r²SCAN tests against measured cells, insulators' volumes were typically 2% too large with Pr or Nd and 1 to 2% too small with Dy to Tm, against 0.5% too large with Y, La or Lu.", "Our PAW files hold the 4f electrons of Dy in the core, as those of a trivalent ion, so its 4f moments and levels are left out unless a method treats that shell by name."]}, "notes": ["Dy is calculated as trivalent, with its 4f electrons held in the core, so their moment and levels are left out. Its PAW file is pslibrary's, regenerated by Quantum ESPRESSO 7.5's atomic code with an added f projector that was set by agreement with VASP.", "Holding 4f in the core leaves false steps in formation energy. Beyond La's own error against measurement, our sesquioxides in plain r²SCAN are bound too weakly by 0.4 eV for each Pr, 0.25 for Nd and 0.1 for Sm, and too strongly by up to 0.1 for Tb to Er and 0.2 for Tm. Gd's and Lu's, with 4f in the valence, are 0.15 and 0.2 too weak on that scale. The steps are smaller in alloys. The energy above competing phases mostly cancels these steps. A frozen 4f shell overstates the lanthanides' contraction. In our r²SCAN tests against measured cells, insulators' volumes were typically 2% too large with Pr or Nd and 1 to 2% too small with Dy to Tm, against 0.5% too large with Y, La or Lu."], "values": {"volume_Å3_per_atom": 11.45, "density_g_per_cm3": 7.46, "formation_energy_eV_per_atom": -2.892, "band_gap_eV": 4.26, "least_direct_gap_eV": 4.26, "magnetic_order_without_4f_moments": "none"}, "structure": {"cell": {"a": 12.235}, "sites": [["Dy", "24c", 0.125, 0, 0.25], ["Ga", "16a", 0, 0, 0], ["Ga", "24d", 0.375, 0, 0.25], ["O", "96h", 0.0277, 0.0559, 0.6499]], "relaxed_in": "r²SCAN+D4", "starting_structure": "a measured one from the Crystallography Open Database", "before_relaxation": {"space_group": "Ia-3d", "cell": {"a": 12.306}, "sites": [["Dy", "24c", 0.125, 0, 0.25], ["Ga", "16a", 0, 0, 0], ["Ga", "24d", 0.375, 0, 0.25], ["O", "96h", 0.0278, 0.0549, 0.6499]]}}, "measured": ["Measured at 300 K: a = 12.306 Å (Patzke et al., Zeitschrift für Kristallographie - New Crystal Structures 214, 143, 1999; COD 8101510). The relaxed volume is 1.7% smaller. In the measured cell, the relaxed fractional coordinates put every atom within 0.02 Å of its measured place."], "notes_on_the_results": {"notes": ["Relaxed Dy₃Ga₅O₁₂: space group Ia-3d, 80 atoms in the primitive cell, 11.45 Å³ per atom, 7.46 g/cm³", "Neighbours: Dy has 8 O (4 at 2.34 and 4 at 2.42 Å). Ga1 has 6 O at 1.99 Å [GaO₆ octahedron, angles 84 to 96°]. Ga2 has 4 O at 1.84 Å [GaO₄ tetrahedron, angles 99 to 115°]. O has 2 Ga at 1.84 and 1.99 Å (127° apart) and 2 Dy at 2.34 and 2.42 Å. The shortest Dy–Ga distance is 3.06 Å, Ga–Ga 3.42 Å and Dy–Dy 3.75 Å.", "Formation energy: −2.892 eV per atom, from hcp Dy (space group P6_3/mmc, with weak ferromagnetic 5d moments in r²SCAN+D4), α-Ga (space group Cmce) and O₂ molecules.", "Magnetism: no moments survive from a start with parallel spins. Dy's 4f moment is left out, since its 4f electrons are held in the core.", "Band gap (r²SCAN+D4): 4.26 eV, direct, at Γ."]}, "run_times": {"this_calculation": ["The learned potential PET-OMat, first guess at the structure, which DFT may not use (80 atoms): 10 s on 4 vCPUs (AMD EPYC).", "Our DFT code, r²SCAN+D4 single point, 2 runs (80 atoms): 14 s (3×3×3 k-mesh, spin-polarised) and 17 s (4×4×4 k-mesh) on 16 vCPUs (AMD EPYC).", "Our DFT code, r²SCAN+D4 relaxation (80 atoms, 3×3×3 k-mesh, 6 steps): 33 s on 16 vCPUs (Intel Xeon).", "Our DFT code, r²SCAN+D4 single point with band energies, 3 runs (80 atoms, 3×3×3 k-mesh): from 13 s (bands at 2 k-points) to 20 s (bands at 8 k-points) on 16 vCPUs (AMD EPYC), summing to 52 s.", "Together these used 32 vCPU-minutes."]}}